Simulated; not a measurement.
{"formula": "FeCu5", "space_group": "C2/m", "property": "Bader charges", "method": {"name": "r²SCAN, with Bader's analysis of the density", "program": "our DFT code", "known_error": "In our tests on over 100 crystals, our DFT code's and VASP's mean charges of an element differed by 0.01 e in the median, and by about 0.3 e at most, in perchlorates, where our DFT code's match a calculation with all the electrons."}, "notes": ["A Bader charge is not an oxidation state: in a salt it's usually smaller, and in an alloy it also counts how the atoms share the space.", "Our own script averages the atoms' charges, and gives any maximum of the density on a bond between two like atoms of a non-metal or metalloid to those atoms.", "Electrons between the atoms, as in an electride, count as an atom's unless the density has a maximum there.", "The remaining notes are on the crystal's structure and ground state.", "r²SCAN puts the magnetic metals Cr, Fe and Co too low in energy beside many of their compounds, so one that has been made can seem unstable, most of all where that element is among its competing phases.", "r²SCAN can give a metal moments that are too large, or that the real one lacks, and can choose the wrong order."], "values": {"mean_charges_e": {"Fe": 0.33, "Cu": -0.07}, "mean_basin_volumes_Å3": {"Fe": 11.3, "Cu": 11.7}}, "structure": {"cell": {"a": 11.142, "b": 2.511, "c": 5.109, "beta": 103.18}, "sites": [["Fe", "2a", 0, 0, 0], ["Cu", "2c", 0, 0, 0.5], ["Cu", "4i", 0.3321, 0, 0.1673], ["Cu", "4i", 0.3336, 0, 0.6644]], "relaxed_in": "r²SCAN", "starting_structure": "a calculated one from the Alexandria database"}, "ground_state": {"method": "r²SCAN", "program": "our DFT code", "energy_above_hull_meV_per_atom": 85, "magnetic_order": "antiferromagnetic"}, "run_times": {"this_property": ["Our DFT code, r²SCAN single point with Bader charges (12 atoms, 640 k-points, spin-polarised): 1.8 min on 16 vCPUs (Intel Xeon)."]}}